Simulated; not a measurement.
{"formula": "Sn2O(SO4)", "space_group": "P-42_1c", "property": "point defect", "of": {"defect": "Li on Sn's site", "site": ["Sn", "8e", 0.0154, 0.2896, 0.757]}, "method": {"name": "HSE06 supercell at one k-point, with the atoms held where r²SCAN left them after a search in PBEsol, and corrected for its size", "program": "VASP 6.6.1, with our DFT code for the band gap and the permittivities, and pydefect 0.10.1 for the correction", "known_error": "Only two deep acceptors' levels were checked, which were 0.06 and 0.13 eV deeper than measured; it binds localised holes less deeply than our study in r²SCAN, by up to 2 eV in the widest gaps."}, "notes": ["Charges from +1 to −1 were calculated, in a supercell of 128 atoms whose images lie 14.2 Å apart. There, at one mean-value k-point, away from Γ, VASP relaxed eleven defect structures with PBEsol, and then, with r²SCAN, the best at each charge that the defect held. A relaxation stops, often at its first step in the second functional, once it is predicted to gain under 4 meV more in the first or 8 meV in the second, and that gain is counted. One that runs out of steps may have up to 50 meV left. The size correction (after Kumagai and Oba) uses a static permittivity of 15.7 to 17.3 by axis. Of two sites it is on the one that is lowest at a charge of −1, by 0.28 eV in PBEsol. Its other charges were started only there, and on another site its levels may differ.", "This Li has no valence electron left to give once the defect's charge is −1, so at +1 the further holes are on the host's atoms. Only the nearest neighbours are listed, so longer bonds may be left out.", "The remaining notes are on the crystal's structure and ground state.", "The gap in r²SCAN is typically 20 to 30% too narrow, by our tests."], "caution": "Some of these results are doubtful; see the notes after them.", "structure": {"cell": {"a": 10.979, "c": 8.974}, "sites": [["Sn", "8e", 0.005, 0.1618, 0.1337], ["Sn", "8e", 0.0154, 0.2896, 0.757], ["S", "8e", 0.2072, 0.7925, 0.5078], ["O", "8e", 0.0169, 0.1266, 0.8881], ["O", "8e", 0.102, 0.8322, 0.5989], ["O", "8e", 0.1521, 0.321, 0.438], ["O", "8e", 0.1583, 0.7151, 0.0055], ["O", "8e", 0.1653, 0.1871, 0.65]], "relaxed_in": "r²SCAN", "starting_structure": "a calculated one from the Materials Project"}, "values": {"host_band_gap_eV": 4.59, "stable_charges": [1, -1], "transition_levels": [{"charges": "+1/-1", "above_valence_band_eV": 1.21, "below_conduction_band_eV": 3.38}]}, "ground_state": {"method": "r²SCAN", "program": "our DFT code", "energy_above_hull_meV_per_atom": 164, "magnetic_order": "none"}, "notes_on_the_results": {"notes": ["VASP then ran HSE06 on three of the defect's structures and on the perfect cell, with the atoms held. Those are the states that were stable in r²SCAN or might become so, and the hybrid hasn't tested any other charge. The valence-band top is the perfect cell's highest level, moved by r²SCAN's step from its k-point to the true top, and the gap of 4.6 eV is HSE06's by our DFT code. These values leave out spin–orbit coupling, which narrows the ground state's gap by 0.02 eV.", "As the Fermi level rises through the gap, the defect's charge goes from +1 to −1. (+1/−1) lies 1.21 eV above the valence-band top and 3.38 eV below the conduction-band bottom. It takes more than one electron at once (negative U), and there the charge 0 lies 0.47 eV higher.", "Counting from the valence-band top, the study from r²SCAN's energies, in the same gap, has (+1/0) unsettled at 1.03 eV; (0/−1) at 1.32 eV. That study's energy at a charge of 0 isn't plain r²SCAN's, whose self-interaction tends to spread a carrier. The trapped hole's energy is taken from its orbital, as calculated in the same structure without that carrier.", "At a charge of −1, it has 4 O at 1.90 to 2.40 Å, where Sn had 4 O at 2.14 to 2.50 Å, and lies 0.6 Å off the site. At a charge of +1, it has 4 O at 1.89 to 2.27 Å, where Sn had 4 O at 2.14 to 2.50 Å (of which 1 O is now 3.40 Å away), and lies 0.4 Å off the site, and 2 O atoms have moved 2.0 Å off their sites.", "With self-interaction taken out, the study in r²SCAN traps a hole 1.32 eV from the valence-band top, at a charge of 0. Methods can differ by half an eV or more on such a carrier, even on one structure.", "HSE06 often makes so wide a gap too narrow, by a few tenths of an eV or, in the widest, by over 2 eV, so levels may lie further from one edge or both than is given, and one just inside the true gap may be missed.", "The remaining notes are on the crystal's structure and ground state.", "Learned potentials relaxed some other structures of this formula and put them higher, and DFT didn't calculate them, so one may still be lower."]}, "run_times": {"this_property": ["Our DFT code, r²SCAN single point, 2 runs (64 atoms): 30 s (3×3×3 k-mesh) and 2.2 min (54 k-points) on 4 vCPUs (Intel Xeon).", "Our DFT code, HSE06 single point (64 atoms, 4 k-points): 5.3 min on 32 vCPUs (Intel Xeon).", "Our DFT code, r²SCAN single point with band energies (64 atoms, 16 k-points, bands at 4 k-points): 25 s on 16 vCPUs (Intel Xeon).", "Our DFT code, r²SCAN DFPT Γ-point phonons, permittivity and Born charges with their ground state (64 atoms, 3×3×3 k-mesh, further k-points of its own for the field's response): 9.2 min on 16 vCPUs (AMD EPYC).", "pydefect, finite-size charge corrections, 20 runs: 2 to 3 s each on 4 vCPUs, summing to 44 s.", "Its runs, timed or not, include those on the perfect crystal, and the semilocal search for the defect's structures."]}}